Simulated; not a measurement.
{"formula": "NaLuPd6O8", "space_group": "Pm-3", "property": "relaxed structure and formation energy", "method": {"name": "r²SCAN", "program": "dft", "known_error": "On oxides and halides in our tests, it missed measured formation enthalpies by 0.07 eV per atom and volumes by 1% on average. Its competing phases and elements may have used any of our builds. Put on one zero, their energies agreed within 0.13 meV per atom in nine of ten, but about one magnetic run in fifty ended in another state."}, "notes": ["A learned potential took the relaxation's first steps, and DFT finished it. No distortion of lower symmetry was looked for, except any that an order of spins or orbitals brings, so the crystal may be unstable against one.", "The hull is built from a list of measured and predicted phases of these elements, in the same method. Most of those were relaxed by a learned potential and then loosely by DFT, which in a few left the potential's cell as it was.", "In our tests the cohesive energies of 22 transition metals missed by 0.4 eV per atom on average, and a compound carries its elements' errors in proportion.", "Our list of phases has no other structure of this formula, so none was compared."], "caution": "Some of these results are doubtful; see the notes after them.", "structure": {"cell": {"a": 5.743}, "sites": [["Na", "1a", 0, 0, 0], ["Lu", "1b", 0.5, 0.5, 0.5], ["Pd", "6f", 0.2501, 0, 0.5], ["O", "8i", 0.2615, 0.2615, 0.2615]], "relaxed_in": "r²SCAN", "before_relaxation": {"source": "a calculated one from the Materials Project", "space_group": "Pm-3", "cell": {"a": 5.817}, "sites": [["Na", "1a", 0, 0, 0], ["Lu", "1b", 0.5, 0.5, 0.5], ["Pd", "6f", 0.2514, 0, 0.5], ["O", "8i", 0.2637, 0.2637, 0.2637]]}}, "values": {"formation_energy_eV_per_atom": -1.252, "energy_above_hull_meV_per_atom": 0, "cohesive_energy_eV_per_atom": 4.55, "band_gap_eV": 0.0, "states_at_fermi_level_per_eV_per_atom": 0.14, "unenhanced_sommerfeld_coefficient_mJ_per_K2_per_mol_of_atoms": 0.34, "density_g_per_cm3": 8.46, "volume_Å3_per_atom": 11.84, "magnetic_order": "none", "dimensions_of_bonding": 3, "is_polar": false, "nearest_neighbours_Å": {"Pd–O": 2.03, "Lu–O": 2.37, "Na–O": 2.6}, "neighbours": {"Na": "8 O at 2.60 Å [NaO₈ cube]", "Lu": "8 O at 2.37 Å [LuO₈ cube]", "Pd": "4 O at 2.03 Å and 2 Pd at 2.87 Å [PdO₄ square, angles 85 to 95°]", "O": "3 Pd at 2.03 Å, 1 Lu at 2.37 Å and 1 Na at 2.60 Å"}, "shortest_distances_of_other_pairs_Å": {"Lu–Pd": 3.21, "Na–Pd": 3.21}, "lowest_mixture_of_other_formulas": [{"formula": "NaPd3O4", "space_group": "Pm-3n", "share_of_atoms": 0.5, "formation_energy_eV_per_atom": -0.891, "structure_is_from": "the Materials Project"}, {"formula": "PdO", "space_group": "P4_2/mmc", "share_of_atoms": 0.312, "formation_energy_eV_per_atom": -0.586, "structure_is_from": "the Materials Project"}, {"formula": "Lu2O3", "space_group": "Ia-3", "share_of_atoms": 0.156, "formation_energy_eV_per_atom": -3.86, "structure_is_from": "the Materials Project"}, {"formula": "Pd", "share_of_atoms": 0.031}], "energy_above_that_mixture_meV_per_atom": -20}, "notes_on_the_results": {"notes": ["The states at the Fermi level are averaged over about 0.1 eV. Its bands overlap so little that this average may be what gives it most of them, so they and the Sommerfeld coefficient are only rough.", "Through its 8 O, Na shares edges with 12 Pd, and corners with 8 Lu. Through its 8 O, Lu shares edges with 12 Pd, and corners with 8 Na. Through its 4 O, Pd shares edges with 2 Na and 2 Lu, and corners with 8 Pd (Pd–O–Pd 120°).", "The formation energy is relative to bcc Na, hcp Lu (ferromagnetic in r²SCAN, unlike the real metal; the moments lower that metal by about 25 meV per Lu atom), fcc Pd (ferromagnetic in r²SCAN, unlike the real metal; the moments lower that metal by about 10 meV per Pd atom) and O₂ molecules.", "The relaxed crystal is itself among the listed phases, one from the Materials Project, and the Materials Project or the COD lists a sample in its space group.", "No lower state came from starting with parallel or opposed spins.", "It has no gap, as the valence and conduction bands overlap, by at least 0.10 eV.", "Its bands, in r²SCAN, touch or overlap only slightly, and that functional can close a real gap."]}, "run_times": {"relaxation_and_ground_state": ["r²SCAN single point, 8 runs (16 atoms): from 7 s (5×5×5 k-mesh, light settings) to 23 s (5×5×5 k-mesh, spin-polarised, light settings) on 4 vCPUs (AMD EPYC), summing to 1.9 min.", "r²SCAN single point, 3 runs (32 atoms, spin-polarised, light settings): from 9 s (4×4×4 k-mesh) to 20 s (64 k-points) on 16 vCPUs (AMD EPYC), summing to 41 s.", "r²SCAN relaxation (16 atoms, 250 k-points, 5 steps): 7 s on 16 vCPUs (AMD EPYC).", "r²SCAN single point with band energies, 2 runs (16 atoms, 250 k-points): 9 s (bands at 69 k-points) and 15 s (bands at 249 k-points) on 16 vCPUs (AMD EPYC).", "r²SCAN single point with band energies, 2 runs (16 atoms, 250 k-points): 13 s (bands at 7 k-points) and 16 s (bands at 19 k-points) on 4 vCPUs (AMD EPYC).", "Together these used 29 vCPU-minutes."]}}